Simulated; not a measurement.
{"material": "amorphous SiO₂/largely crystalline HfO₂ with an oxide layer of 50% Na and 50% Ti", "family": "dipole layers between amorphous silica and largely crystalline hafnia", "design": {"dopant": "Ti", "codopant": "Na", "share": 50}, "added_cations_1e14_per_cm2": {"Na": 3.63, "Ti": 3.63}, "method": "Learned potentials made this structure. NEP89 quenched the two films, and PET-MAD relaxed them, and then, with every mass set to 25 u, melted the middle of the stack at 5000 K, held it at 3200 K for 4.5 ps, cooled it to 1400 K in 9 ps and then to 100 K, and relaxed it. r²SCAN at 500 eV (PAW, Γ point, dipole correction) then relaxed it for up to 12 steps, towards 0.12 eV/Å. Atoms tagged 0 stayed where the potentials put them, and those tagged 2 moved as one body. The undoped stacks' and crystalline oxides' values were calculated beforehand in the DFT code, with the same PAW files. A threshold shift is the vacuum step of a blank, which is the same stack with a layer of HfO₂, less this stack's.", "check_against_measurements": "This method missed its check: for six elements, differences between mean shifts were 0.32 V off, where 0.25 was allowed and predicting no change gives 0.44. That supports a large change's direction, and not its size. The other quantities are unchecked. No measured shift was compared for Na. Measured with Ti alone, in other stacks: about +0.25 V for 1 nm of its oxide (Maeng et al., Applied Physics Letters 96, 082905, 2010).", "limits": "There is no silicon channel, gate metal or fixed charge, and the layer was put at the interface by hand. The potentials have no explicit long-range electrostatics. PET-MAD's energies favour large dipoles more than r²SCAN's do, so it probably exaggerates differences between layers. The slab's free faces can set its gap. The melt's height is fixed by an assumed volume for each oxide, which the added thickness mostly repeats.", "note": "This is one small glass. Its step scatters from glass to glass by 0.6 to 1.2 V, depending on the layer, so only the mean of many is a prediction. A state's shares are as the DFT code divides it among the atoms, and another division would give other shares.", "zero_of_the_shifts": "The blank only adds HfO₂ to HfO₂, which should shift nothing, yet its vacuum step lies 0.26 ± 0.05 V from that of the stack with no layer, for an unknown cause. So the zero of these shifts is unsure by about that much, and those from the blank were mostly more negative than the measured ones.", "threshold_shift_of_all_cells_V": {"mean": -0.97, "standard_error": 0.075, "cells": 127, "mean_from_the_stack_with_no_layer": -0.704}, "r2SCAN": {"vacuum_step_hafnia_less_silica_eV": -1.204, "slab_gap_eV": 3.175, "highest_filled_state_shares": {"O": 0.94, "Si": 0.05, "Hf": 0.0, "Na": 0.01, "Ti": 0.0}, "lowest_empty_state_shares": {"O": 0.2, "Si": 0.02, "Hf": 0.01, "Na": 0.0, "Ti": 0.77}, "threshold_shift_V": -0.073, "largest_force_left_eV_per_angstrom": 0.258, "dopants": {"Na": {"effective_coordination_number": 4.06, "oxygen_bond_angstrom": 2.338, "share_of_its_oxygens_on_Si": 0.73, "share_of_its_oxygens_on_Hf": 0.33}, "Ti": {"effective_coordination_number": 3.95, "oxygen_bond_angstrom": 1.833, "share_of_its_oxygens_on_Si": 0.4, "share_of_its_oxygens_on_Hf": 0.53}}, "Si_O_Si_bridges": 43, "oxygens_on_one_Si": 10, "O_O_bonds": 0}, "structure_from_the_learned_potentials": {"cell_angstrom": [10.5, 10.5, 29.0], "elements": "O O O O O O Si O Si Si Si O O O O O Si Si Si O O O O O O Si Si Si O O O Si O O O O Si O O O O Si O O O O Si Si O O Si Si O O Si O O O O O Si Si Si Si O O O Si O O O Si O O Hf O O Hf Hf Hf O O O Hf O O O O Hf O O O Hf O O Hf O O O O Hf O Hf O O Hf O O O O O O Hf Hf Hf O Hf Hf O O O Hf Hf O Hf O O O Hf O Hf O O O O O O O O Hf Hf O O Hf O Na O O Na O Na O O Ti Ti O Ti O O O Ti Na", "tags": "010001100100101110101101100111011110100001101111011100001100000110101010222211121121122122122121222111221222211122111111122211121211212121222211111111111111111111", "positions_angstrom": [[2.609, 7.785, 8.519], [7.128, 4.065, 14.534], [5.663, 5.964, 8.736], [4.306, 8.141, 6.571], [8.296, 1.01, 6.408], [7.429, 8.425, 12.034], [9.455, 3.044, 11.759], [8.242, 5.737, 7.731], [5.286, 4.387, 8.67], [0.625, 7.728, 12.121], [10.488, 8.053, 6.685], [6.395, 3.799, 7.66], [3.23, 7.326, 15.177], [2.153, 3.563, 5.951], [7.985, 6.028, 12.728], [0.922, 0.29, 10.468], [1.594, 7.206, 14.941], [8.825, 5.439, 6.245], [1.264, 7.27, 9.312], [3.838, 4.085, 8.008], [2.356, 3.272, 10.094], [1.327, 6.892, 13.321], [0.274, 1.742, 6.241], [7.952, 3.621, 12.013], [4.135, 1.328, 9.698], [6.728, 1.001, 6.738], [0.624, 3.317, 6.485], [0.389, 2.106, 14.609], [7.703, 6.762, 10.048], [8.784, 9.892, 10.516], [6.477, 1.127, 8.366], [5.466, 0.459, 9.416], [0.196, 9.146, 12.737], [5.078, 3.712, 10.128], [5.622, 5.192, 13.052], [6.797, 8.0, 7.755], [1.047, 4.09, 9.594], [1.538, 8.068, 6.167], [9.853, 0.628, 8.435], [2.889, 5.972, 6.496], [6.051, 10.086, 6.314], [0.152, 9.673, 14.267], [10.437, 3.961, 10.806], [4.785, 4.361, 5.591], [3.773, 2.302, 12.116], [4.021, 4.626, 15.569], [3.837, 2.712, 10.608], [9.929, 0.488, 10.059], [9.567, 6.902, 5.947], [1.308, 5.685, 9.469], [7.527, 9.975, 11.54], [8.21, 7.094, 11.548], [9.976, 4.324, 5.915], [4.895, 9.647, 8.635], [7.15, 6.618, 8.548], [6.222, 2.207, 5.754], [0.726, 6.218, 15.884], [1.545, 7.933, 10.776], [7.487, 4.775, 5.482], [0.604, 3.731, 8.039], [3.409, 4.463, 6.474], [5.507, 8.925, 7.317], [6.265, 3.812, 6.04], [7.18, 4.656, 12.993], [0.87, 0.628, 14.099], [0.049, 7.833, 8.337], [10.133, 2.739, 13.245], [2.859, 7.511, 6.935], [9.818, 7.094, 11.435], [9.984, 9.557, 6.336], [6.195, 10.483, 10.753], [9.77, 0.587, 6.828], [8.857, 3.713, 21.504], [1.864, 8.964, 21.511], [7.107, 10.378, 21.99], [3.607, 1.318, 23.518], [0.216, 2.347, 19.608], [3.446, 0.75, 17.818], [1.922, 3.443, 19.353], [5.359, 2.465, 23.092], [5.982, 9.036, 14.893], [3.503, 4.901, 19.899], [3.612, 9.009, 23.469], [0.037, 0.997, 18.046], [7.132, 0.914, 15.902], [1.86, 6.242, 21.702], [7.11, 6.569, 23.514], [8.912, 7.348, 17.69], [7.109, 5.128, 21.988], [1.86, 3.714, 21.507], [0.184, 4.902, 19.639], [5.362, 3.711, 21.505], [3.608, 10.377, 21.993], [8.874, 4.828, 17.713], [8.859, 8.962, 21.508], [7.229, 6.114, 17.9], [0.11, 6.568, 23.516], [5.357, 0.99, 21.704], [7.109, 1.319, 23.514], [10.128, 1.857, 15.988], [0.111, 6.268, 17.856], [8.952, 10.078, 17.825], [8.858, 2.466, 23.089], [3.61, 3.76, 23.463], [3.637, 7.591, 19.783], [1.861, 7.713, 23.094], [1.859, 0.992, 21.703], [0.108, 1.32, 23.516], [3.611, 6.567, 23.514], [6.37, 2.341, 18.658], [7.48, 0.333, 12.927], [3.677, 2.374, 19.29], [0.109, 10.379, 21.992], [3.609, 5.128, 21.988], [8.866, 8.73, 19.323], [0.065, 7.599, 19.536], [5.281, 3.676, 19.439], [3.576, 6.264, 18.288], [7.222, 4.761, 19.809], [1.776, 2.191, 17.616], [6.959, 7.607, 19.269], [5.36, 7.714, 23.09], [1.859, 2.465, 23.092], [0.108, 9.01, 23.467], [5.278, 8.865, 19.372], [3.548, 10.134, 19.777], [2.196, 4.692, 17.706], [8.859, 0.989, 21.701], [1.785, 8.782, 19.408], [5.357, 8.962, 21.505], [7.195, 0.713, 17.941], [5.332, 5.142, 18.064], [5.36, 6.24, 21.699], [0.05, 10.134, 19.855], [7.106, 9.011, 23.464], [1.687, 10.172, 17.922], [7.109, 3.762, 23.466], [6.53, 6.277, 16.004], [0.106, 3.761, 23.463], [0.109, 5.129, 21.989], [8.86, 7.714, 23.093], [8.86, 6.241, 21.702], [5.35, 10.325, 17.935], [9.012, 3.646, 19.381], [4.024, 2.178, 16.433], [8.31, 3.106, 16.087], [9.143, 9.648, 14.819], [9.24, 1.758, 10.841], [4.339, 1.628, 14.137], [4.787, 7.801, 17.54], [2.698, 9.879, 9.698], [1.898, 7.34, 17.923], [7.14, 10.116, 19.818], [2.77, 3.435, 16.257], [4.448, 8.596, 15.847], [1.043, 8.724, 15.198], [5.606, 5.178, 14.922], [8.751, 2.088, 18.179], [3.577, 10.076, 16.034], [1.728, 3.003, 14.819], [7.406, 10.161, 14.645], [1.689, 1.481, 12.104]]}, "structure_after_r2SCAN": {"cell_angstrom": [10.5, 10.5, 29.0], "elements": "O O O O O O Si O Si Si Si O O O O O Si Si Si O O O O O O Si Si Si O O O Si O O O O Si O O O O Si O O O O Si Si O O Si Si O O Si O O O O O Si Si Si Si O O O Si O O O Si O O Hf O O Hf Hf Hf O O O Hf O O O O Hf O O O Hf O O Hf O O O O Hf O Hf O O Hf O O O O O O Hf Hf Hf O Hf Hf O O O Hf Hf O Hf O O O Hf O Hf O O O O O O O O Hf Hf O O Hf O Na O O Na O Na O O Ti Ti O Ti O O O Ti Na", "tags": "010001100100101110101101100111011110100001101111011100001100000110101010222211121121122122122121222111221222211122111111122211121211212121222211111111111111111111", "positions_angstrom": [[2.609, 7.785, 8.519], [6.536, 4.176, 13.993], [5.663, 5.964, 8.736], [4.306, 8.141, 6.571], [8.296, 1.01, 6.408], [7.488, 8.495, 12.05], [9.135, 3.202, 11.45], [8.242, 5.737, 7.731], [5.286, 4.387, 8.67], [0.564, 7.941, 12.041], [10.488, 8.053, 6.685], [6.395, 3.799, 7.66], [2.969, 7.562, 15.378], [2.153, 3.563, 5.951], [7.997, 6.035, 12.68], [0.823, 0.633, 10.589], [1.392, 7.56, 14.839], [8.825, 5.439, 6.245], [1.265, 7.307, 9.307], [3.838, 4.085, 8.008], [2.345, 3.334, 10.136], [1.424, 7.234, 13.217], [0.274, 1.742, 6.241], [7.631, 3.856, 11.483], [4.124, 1.355, 9.71], [6.728, 1.001, 6.738], [0.624, 3.317, 6.485], [-0.048, 2.447, 14.297], [7.702, 6.817, 10.043], [8.808, 9.931, 10.46], [6.477, 1.127, 8.366], [5.445, 0.466, 9.403], [-0.058, 9.3, 12.622], [5.091, 3.727, 10.121], [5.49, 5.678, 12.435], [6.797, 8.0, 7.755], [1.039, 4.13, 9.574], [1.538, 8.068, 6.167], [9.853, 0.628, 8.435], [2.889, 5.972, 6.496], [6.051, 10.086, 6.314], [-0.097, 9.947, 14.104], [10.319, 4.0, 10.652], [4.785, 4.361, 5.591], [3.852, 2.424, 12.127], [3.634, 4.972, 14.763], [3.844, 2.759, 10.604], [9.856, 0.634, 10.05], [9.567, 6.902, 5.947], [1.326, 5.729, 9.513], [7.545, 10.014, 11.46], [8.23, 7.149, 11.535], [9.976, 4.324, 5.915], [4.895, 9.647, 8.635], [7.15, 6.618, 8.548], [6.222, 2.207, 5.754], [0.302, 6.631, 15.569], [1.474, 8.135, 10.696], [7.487, 4.775, 5.482], [0.604, 3.731, 8.039], [3.409, 4.463, 6.474], [5.507, 8.925, 7.317], [6.265, 3.812, 6.04], [6.899, 4.849, 12.534], [0.455, 0.949, 13.882], [0.049, 7.833, 8.337], [9.583, 3.0, 13.012], [2.859, 7.511, 6.935], [9.838, 7.116, 11.421], [9.984, 9.557, 6.336], [6.17, 10.435, 10.717], [9.77, 0.587, 6.828], [8.436, 4.415, 21.026], [1.443, 9.666, 21.033], [6.686, 11.079, 21.511], [3.186, 2.02, 23.04], [-0.179, 3.062, 19.143], [3.022, 1.323, 17.416], [1.556, 4.103, 18.839], [4.938, 3.166, 22.614], [5.738, 9.439, 14.537], [3.075, 5.6, 19.393], [3.191, 9.711, 22.991], [-0.376, 1.625, 17.667], [6.786, 1.389, 15.455], [1.439, 6.944, 21.223], [6.689, 7.27, 23.036], [8.382, 8.023, 17.224], [6.688, 5.829, 21.51], [1.438, 4.416, 21.029], [-0.22, 5.584, 19.113], [4.941, 4.413, 21.027], [3.187, 11.078, 21.515], [8.388, 5.49, 17.26], [8.438, 9.664, 21.03], [6.707, 6.773, 17.449], [-0.311, 7.27, 23.038], [4.936, 1.692, 21.226], [6.688, 2.021, 23.036], [9.681, 2.331, 15.678], [-0.454, 6.932, 17.455], [8.513, 10.725, 17.401], [8.437, 3.167, 22.611], [3.189, 4.461, 22.985], [3.242, 8.285, 19.176], [1.44, 8.415, 22.616], [1.438, 1.693, 21.225], [-0.313, 2.021, 23.038], [3.19, 7.268, 23.036], [5.882, 3.023, 18.054], [7.54, 0.522, 12.742], [3.259, 3.001, 18.873], [-0.312, 11.08, 21.514], [3.188, 5.829, 21.51], [8.398, 9.389, 18.888], [-0.422, 8.278, 19.102], [4.84, 4.32, 18.961], [3.183, 6.9, 17.672], [6.77, 5.427, 19.324], [1.391, 2.754, 17.174], [6.58, 8.24, 18.959], [4.939, 8.416, 22.612], [1.438, 3.166, 22.614], [-0.313, 9.712, 22.989], [4.909, 9.489, 18.944], [3.132, 10.799, 19.324], [2.033, 5.187, 17.119], [8.438, 1.69, 21.223], [1.358, 9.383, 18.952], [4.936, 9.664, 21.027], [6.769, 1.371, 17.505], [4.887, 5.708, 17.537], [4.939, 6.941, 21.221], [-0.359, 10.814, 19.406], [6.686, 9.712, 22.986], [1.262, 10.748, 17.461], [6.688, 4.463, 22.988], [6.182, 6.582, 15.453], [-0.315, 4.463, 22.985], [-0.312, 5.831, 21.511], [8.439, 8.416, 22.614], [8.439, 6.943, 21.224], [4.959, 10.905, 17.49], [8.599, 4.323, 18.92], [3.681, 2.674, 16.018], [7.984, 3.798, 15.629], [8.94, 9.852, 14.759], [8.934, 1.876, 10.591], [4.913, 2.251, 14.07], [4.777, 8.279, 17.147], [2.532, 10.067, 9.711], [1.397, 7.862, 17.559], [6.719, 10.814, 19.37], [2.44, 3.905, 15.706], [4.24, 9.082, 15.533], [0.931, 9.108, 14.995], [5.244, 5.58, 14.299], [8.31, 2.723, 17.814], [3.266, 10.472, 15.696], [1.287, 3.36, 14.368], [7.251, 10.479, 14.45], [1.72, 1.86, 12.2]]}, "run_times": ["melt and quench of 2 cells with the learned potential PET-MAD, 64 runs (162 atoms): 1,758 to 5,861 s each on 4 vCPUs (AMD EPYC, Intel Xeon).", "r²SCAN relaxation, 127 runs (162 atoms): 90 to 885 s each on 16 vCPUs (AMD EPYC, Intel Xeon).", "HSE06 single point, 4 runs (162 atoms): 445 to 780 s each on 16 vCPUs (AMD EPYC, Intel Xeon)."]}